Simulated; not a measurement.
{"material": "amorphous Ge₃₃Se₅₇Te₁₀", "family": "infrared chalcogenide glasses", "design": {"base": "Se", "second": "Te", "second_percent": 10, "third": "Ge", "third_percent": 33, "fourth": null, "fourth_percent": 0}, "nominal_atomic_percent": {"Ge": 33.0, "Se": 57.0, "Te": 10.0}, "method": "One cell of this glass, which learned potentials quenched from the melt and DFT then relaxed. One cell's values scatter about the glass's. The melts were cooled under a load, which was chosen to bring six trial glasses near their measured densities. So fast a quench leaves more disorder than a real glass has, and the composition may really crystallise or unmix. VASP then calculated the cells in r²SCAN+rVV10 at one k-point, without spin. A cell counts as relaxed if no force is over 0.15 eV/Å. A learned potential proposes how the ions follow a strain or a field, and directions in which it slides are pinned. That can leave one cell's modulus a fifth too high. The moduli are Voigt's averages, an upper bound. Neighbours are counted within 0.4 Å of the sum of their covalent radii but not across four-membered rings, and their means are over the atoms. The mean bond length averages each kind of bond's median. The formation energy is from the elements' crystals and molecules, whose runs had their own cutoff and k-meshes, with no correction. The electrons' responses are plain r²SCAN's. The spectrum is of independent electrons on a finer mesh, with the empty bands raised by HSE06's shift. Tauc's line is fitted where α is 100,000 to 400,000 per cm. The index is at 1550 nm, from that spectrum alone. The index leaves out the defects' absorption, below the Tauc gap or under 0.25 eV in r²SCAN. A nearly gapless cell's index can be a fifth from the others'.", "check_against_measurements": {"summary": "Against measurements on chalcogenide films and glasses, this method's mean error, and its root-mean-square error in a change, were: density 3% low and 4% (32 cases, and 1 with no value); Young's modulus 14% low and 20% (32 cases); index 7% high and 11% (18 cases); dielectric constant κ 4% high and 24% (8 cases, and 2 with no value); Tauc gap 22% low and 29% (27 cases). Over amorphous materials of all sorts, they were 1% high and 2% for 50 bond lengths, and 1% high and 13% for 53 coordination numbers. Between like materials the Tauc gap did no better than predicting no change. There were too few cases to judge dielectric constant κ. No formation energy or thermal conductivity was compared.", "properties": {"density": {"bar": "met", "least_change_taken_as_resolved": "10%"}, "Young's modulus": {"bar": "missed, with an error in a change of 20%, against a bar of 13% and 44% for predicting no change", "least_change_taken_as_resolved": "22%"}, "refractive index": {"bar": "missed, with an error in a change of 11%, against a bar of 3.5% and 22% for predicting no change", "least_change_taken_as_resolved": "13%"}, "mean bond length": {"bar": "missed, with an error in a change of 2.7% among films, against a bar of 2% and 22% for predicting no change", "least_change_taken_as_resolved": "4%"}, "mean coordination number": {"bar": "missed, with an error in a change of 13% (15% among films), against a bar of 10% and 69% for predicting no change", "least_change_taken_as_resolved": "17%"}}, "failed": {"Tauc gap, between like materials": "an error in a change of 29%, against a bar of 9% and 24% for predicting no change"}}, "atoms_in_the_cell": {"Ge": 33, "Se": 57, "Te": 10}, "density_g_per_cm3": 4.414, "youngs_modulus_gpa": 17.36, "mean_coordination": 2.62, "mean_bond_length_angstrom": 2.427, "formation_energy_ev_per_atom": -0.157, "static_dielectric_constant": 10.378, "refractive_index": 2.728, "tauc_gap_ev": 1.27, "bulk_modulus_gpa": 13.101, "shear_modulus_gpa": 6.786, "electronic_dielectric_constant": 7.093, "hse06_gap_between_levels_at_gamma_ev": 1.471, "failures": [], "structure_from_the_learned_potential": {"cubic_cell_side_angstrom": 14.579, "positions_angstrom": {"Ge": [[7.637, 1.615, 0.65], [6.728, 4.785, 5.507], [5.859, 7.526, 6.488], [10.286, 4.321, 5.935], [4.4, 10.117, 0.053], [2.739, 13.809, 7.0], [2.607, 6.666, 8.124], [5.007, 9.25, 11.294], [7.432, 5.135, 14.08], [7.18, 10.767, 3.196], [12.404, 5.76, 7.615], [13.024, 9.4, 3.104], [11.354, 12.979, 11.528], [7.882, 1.722, 6.82], [14.088, 6.739, 9.986], [3.922, 11.107, 3.011], [11.616, 11.876, 5.412], [2.008, 4.139, 6.477], [8.53, 13.731, 13.67], [5.775, 0.482, 8.59], [13.159, 13.104, 2.581], [11.389, 8.465, 11.81], [9.625, 7.634, 4.548], [9.676, 5.216, 11.805], [1.37, 1.702, 4.71], [0.445, 1.385, 1.125], [1.989, 12.527, 12.066], [10.418, 7.702, 0.83], [9.565, 1.657, 11.109], [4.127, 6.568, 14.209], [2.078, 3.733, 13.813], [4.785, 11.88, 9.418], [9.562, 13.706, 2.531]], "Se": [[4.144, 8.444, 7.845], [8.928, 12.171, 0.841], [6.21, 2.529, 5.301], [0.58, 2.941, 12.174], [5.109, 6.238, 4.605], [9.886, 5.473, 14.329], [13.25, 7.06, 12.221], [1.744, 7.384, 10.232], [1.2, 6.364, 6.226], [10.487, 9.429, 13.784], [9.576, 7.336, 10.729], [12.424, 7.284, 2.019], [6.001, 10.714, 13.069], [6.43, 7.247, 14.119], [3.66, 1.242, 7.828], [8.764, 5.046, 4.222], [7.075, 2.459, 8.946], [10.167, 1.971, 6.256], [6.875, 5.716, 7.674], [11.443, 12.662, 7.631], [2.889, 8.532, 13.656], [3.444, 4.466, 8.323], [0.72, 13.084, 8.024], [13.658, 12.921, 4.873], [5.4, 13.866, 10.58], [5.553, 12.536, 3.855], [3.008, 3.401, 4.461], [1.003, 5.326, 0.615], [8.01, 0.888, 2.878], [12.233, 11.114, 1.677], [4.407, 12.104, 7.063], [0.526, 13.593, 1.328], [2.249, 14.078, 4.646], [6.356, 0.126, 13.908], [11.904, 9.512, 5.254], [0.484, 2.342, 6.819], [9.416, 12.507, 4.567], [12.857, 12.983, 13.38], [2.71, 1.859, 0.563], [2.941, 10.789, 10.471], [11.645, 0.412, 10.375], [3.116, 11.891, 0.901], [14.211, 2.231, 3.188], [6.562, 3.693, 1.134], [13.002, 7.982, 8.279], [7.24, 14.045, 6.989], [13.84, 4.56, 9.09], [11.189, 3.614, 11.135], [7.483, 4.275, 11.883], [11.604, 0.29, 2.348], [8.967, 12.607, 11.655], [8.678, 8.193, 2.29], [3.878, 4.76, 12.659], [10.052, 5.611, 7.895], [5.182, 9.192, 2.18], [6.533, 10.362, 9.569], [12.485, 5.008, 5.351]], "Te": [[9.946, 1.403, 13.94], [2.289, 10.161, 4.806], [12.204, 10.613, 10.358], [14.304, 10.952, 12.785], [13.373, 2.388, 13.914], [3.171, 5.743, 1.899], [0.862, 14.206, 10.307], [7.616, 9.289, 5.722], [0.929, 8.64, 2.979], [9.917, 10.863, 8.606]]}}, "structure_relaxed_by_dft": {"cubic_cell_side_angstrom": 14.542, "positions_angstrom": {"Ge": [[7.554, 1.571, 0.584], [6.726, 4.734, 5.434], [5.914, 7.513, 6.455], [10.252, 4.331, 5.898], [4.448, 10.127, 0.032], [2.714, 13.74, 6.978], [2.656, 6.626, 8.123], [5.059, 9.187, 11.251], [7.509, 5.067, 14.122], [7.183, 10.886, 3.245], [12.4, 5.766, 7.544], [12.875, 9.437, 3.145], [11.416, 12.873, 11.404], [7.855, 1.719, 6.826], [14.082, 6.71, 9.923], [3.874, 11.157, 2.994], [11.485, 11.961, 5.536], [2.049, 4.1, 6.461], [8.537, 13.588, 13.551], [5.723, 0.487, 8.597], [13.071, 13.057, 2.568], [11.295, 8.532, 11.592], [9.651, 7.685, 4.535], [9.815, 5.36, 11.796], [1.325, 1.675, 4.703], [0.423, 1.39, 1.133], [2.034, 12.321, 12.107], [10.37, 7.57, 0.866], [9.459, 1.562, 11.018], [4.203, 6.568, 14.185], [2.049, 3.804, 13.825], [4.765, 11.837, 9.389], [9.479, 13.647, 2.464]], "Se": [[4.23, 8.391, 7.876], [8.816, 12.059, 0.832], [6.161, 2.483, 5.309], [0.559, 2.978, 12.181], [5.149, 6.255, 4.547], [9.881, 5.275, 0.177], [13.102, 7.041, 12.085], [1.789, 7.318, 10.247], [1.26, 6.325, 6.212], [10.371, 9.229, 13.696], [9.572, 8.011, 10.137], [12.359, 7.275, 2.15], [6.014, 10.733, 12.975], [6.499, 7.209, 14.224], [3.58, 1.21, 7.859], [8.751, 4.995, 4.141], [7.008, 2.483, 8.938], [10.146, 1.983, 6.302], [6.887, 5.668, 7.61], [11.173, 12.756, 7.684], [2.95, 8.524, 13.597], [3.478, 4.423, 8.318], [0.73, 12.94, 8.037], [13.547, 12.907, 4.869], [5.353, 13.817, 10.586], [5.498, 12.611, 3.848], [2.974, 3.366, 4.403], [1.001, 5.429, 0.663], [7.946, 0.872, 2.819], [12.119, 11.096, 1.637], [4.443, 12.083, 7.033], [0.514, 13.556, 1.352], [2.203, 14.015, 4.619], [6.352, 0.04, 13.759], [11.738, 9.558, 5.296], [0.465, 2.344, 6.816], [9.317, 12.595, 4.586], [12.891, 12.959, 13.297], [2.685, 1.933, 0.647], [2.938, 10.666, 10.412], [11.657, 0.428, 10.437], [3.082, 11.87, 0.841], [14.122, 2.22, 3.19], [6.434, 3.606, 1.107], [13.129, 7.964, 8.147], [7.185, 14.003, 6.996], [13.757, 4.527, 9.064], [11.034, 3.463, 10.994], [7.565, 4.214, 11.971], [11.516, 0.275, 2.27], [9.043, 12.373, 11.563], [8.733, 8.387, 2.322], [3.896, 4.745, 12.67], [10.039, 5.711, 7.821], [5.187, 9.267, 2.194], [6.563, 10.376, 9.544], [12.474, 4.941, 5.301]], "Te": [[9.853, 1.352, 13.867], [2.277, 10.164, 4.821], [12.415, 10.603, 10.256], [14.258, 10.853, 12.855], [13.312, 2.419, 13.897], [3.172, 5.833, 1.911], [0.895, 14.003, 10.327], [7.65, 9.329, 5.775], [0.835, 8.701, 3.023], [10.047, 10.429, 8.682]]}}, "run_times": ["melt and quench on a learned NEP in LAMMPS, and an anneal on PET-MAD-S 1.6, 6 runs (100 atoms): 1,202 to 1,268 s each on 4 vCPUs (AMD EPYC).", "r²SCAN+rVV10 relaxation in VASP, 6 runs (100 atoms): 616 to 1,146 s each on 16 vCPUs (AMD EPYC, Intel Xeon).", "r²SCAN response to a field in VASP, 4 runs (100 atoms): 1,023 to 2,143 s each on 16 vCPUs (AMD EPYC, Intel Xeon).", "r²SCAN+rVV10 force constants in VASP, 4 runs (100 atoms): 356 to 589 s each on 16 vCPUs (AMD EPYC, Intel Xeon).", "r²SCAN+rVV10 elastic constants in VASP, 6 runs (100 atoms): 783 to 1,542 s each on 16 vCPUs (AMD EPYC).", "HSE06 levels in VASP, 4 runs (100 atoms): 169 to 218 s each on 16 vCPUs (AMD EPYC, Intel Xeon).", "r²SCAN optical spectrum in VASP, 4 runs (100 atoms): 468 to 1,032 s each on 16 vCPUs (AMD EPYC, Intel Xeon)."]}